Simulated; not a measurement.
{"material": "amorphous SiO₂/largely crystalline HfO₂ with an oxide layer of Ac", "family": "dipole layers between amorphous silica and largely crystalline hafnia", "design": {"dopant": "Ac", "codopant": null, "share": 50}, "added_cations_1e14_per_cm2": {"Ac": 7.26}, "method": "Learned potentials made this structure. NEP89 quenched the two films, and PET-MAD relaxed them, and then, with every mass set to 25 u, melted the middle of the stack at 5000 K, held it at 3200 K for 4.5 ps, cooled it to 1400 K in 9 ps and then to 100 K, and relaxed it. r²SCAN at 500 eV (PAW, Γ point, dipole correction) then relaxed it for up to 12 steps, towards 0.12 eV/Å. Atoms tagged 0 stayed where the potentials put them, and those tagged 2 moved as one body. The undoped stacks' and crystalline oxides' values were calculated beforehand in the DFT code, with the same PAW files. A threshold shift is the vacuum step of a blank, which is the same stack with a layer of HfO₂, less this stack's.", "check_against_measurements": "This method missed its check: for six elements, differences between mean shifts were 0.32 V off, where 0.25 was allowed and predicting no change gives 0.44. That supports a large change's direction, and not its size. The other quantities are unchecked. No measured shift was compared for Ac.", "limits": "There is no silicon channel, gate metal or fixed charge, and the layer was put at the interface by hand. The potentials have no explicit long-range electrostatics. PET-MAD's energies favour large dipoles more than r²SCAN's do, so it probably exaggerates differences between layers. The slab's free faces can set its gap. The melt's height is fixed by an assumed volume for each oxide, which the added thickness mostly repeats.", "note": "This is one small glass. Its step scatters from glass to glass by 0.6 to 1.2 V, depending on the layer, so only the mean of many is a prediction. A state's shares are as the DFT code divides it among the atoms, and another division would give other shares.", "zero_of_the_shifts": "The blank only adds HfO₂ to HfO₂, which should shift nothing, yet its vacuum step lies 0.26 ± 0.05 V from that of the stack with no layer, for an unknown cause. So the zero of these shifts is unsure by about that much, and those from the blank were mostly more negative than the measured ones.", "threshold_shift_of_all_cells_V": {"mean": -0.705, "standard_error": 0.076, "cells": 128, "mean_from_the_stack_with_no_layer": -0.44}, "r2SCAN": {"vacuum_step_hafnia_less_silica_eV": -1.262, "slab_gap_eV": 3.566, "highest_filled_state_shares": {"Si": 0.01, "O": 0.88, "Hf": 0.0, "Ac": 0.1}, "lowest_empty_state_shares": {"Si": 0.0, "O": 0.43, "Hf": 0.57, "Ac": 0.0}, "threshold_shift_V": -0.265, "largest_force_left_eV_per_angstrom": 0.047, "dopants": {"Ac": {"effective_coordination_number": 5.72, "oxygen_bond_angstrom": 2.522, "share_of_its_oxygens_on_Si": 0.41, "share_of_its_oxygens_on_Hf": 0.62}}, "Si_O_Si_bridges": 41, "oxygens_on_one_Si": 14, "O_O_bonds": 0}, "structure_from_the_learned_potentials": {"cell_angstrom": [10.5, 10.5, 30.0], "elements": "Si O O O O O O O O O Si O Si O O Si Si Si O O O O Si O O O O O Si O O Si O O O Si Si O O O O O O O O Si O Si O O Si Si Si O Si Si Si Si O O Si O O Si O O O Si O O Si O O O Hf Hf Hf O O Hf Hf O O O O Hf O O O Hf O O Hf O O O Hf O O Hf Hf Hf O Hf O O O O Hf O Hf O O O Hf Hf O O O O Hf O Hf O Hf O O O O Hf O O O O O O O Hf O O O O Hf Hf O O O O O Ac O O Ac Ac Ac Ac O Ac Ac O O O O Ac", "tags": "10111111100010110000100100100100111111000100100010111111100011001100011121121111111122221112121212122121122122222111212221212212122211211121122211111111111111111111", "positions_angstrom": [[6.262, 3.834, 11.757], [1.604, 3.578, 8.792], [8.774, 1.667, 9.932], [7.242, 1.082, 18.323], [1.656, 7.462, 15.205], [8.362, 9.631, 9.931], [7.835, 3.532, 11.731], [5.755, 4.585, 10.418], [5.3, 10.21, 10.971], [5.848, 6.997, 9.155], [1.526, 3.075, 7.259], [8.261, 9.441, 5.528], [9.08, 2.684, 11.129], [1.726, 1.472, 7.194], [2.64, 4.965, 12.944], [2.501, 6.076, 11.78], [8.939, 3.014, 6.174], [4.393, 4.19, 7.201], [9.164, 0.213, 7.651], [5.529, 4.785, 6.143], [3.344, 1.14, 10.345], [5.599, 0.946, 6.356], [9.341, 0.075, 6.033], [1.146, 2.045, 14.41], [7.541, 5.536, 7.712], [2.897, 3.779, 6.595], [5.563, 2.346, 11.976], [0.413, 10.182, 5.771], [8.28, 0.438, 8.971], [4.328, 7.092, 13.828], [4.138, 5.215, 8.434], [7.196, 8.347, 6.16], [1.726, 2.82, 11.253], [1.707, 7.322, 12.403], [0.859, 0.444, 9.984], [0.263, 1.144, 13.429], [1.303, 9.406, 9.598], [5.903, 4.872, 12.996], [1.435, 9.415, 8.011], [3.192, 10.084, 6.123], [8.231, 4.339, 5.471], [9.881, 10.424, 14.043], [5.116, 2.912, 7.897], [6.744, 0.899, 8.686], [8.428, 6.988, 9.895], [7.1, 5.345, 6.153], [7.702, 2.66, 7.198], [7.386, 6.855, 8.656], [2.828, 9.17, 10.213], [7.171, 6.848, 5.472], [1.081, 3.965, 10.251], [4.873, 5.806, 9.753], [1.858, 1.229, 10.98], [10.0, 3.852, 10.487], [4.075, 10.233, 9.91], [0.16, 4.436, 17.505], [9.112, 8.329, 10.554], [1.708, 10.411, 6.755], [7.702, 8.119, 7.689], [9.097, 1.572, 5.382], [5.62, 0.656, 12.313], [6.927, 7.371, 13.902], [4.488, 10.1, 8.352], [6.295, 1.896, 7.495], [0.188, 8.382, 10.108], [1.536, 0.52, 12.432], [5.653, 8.899, 6.178], [4.717, 10.113, 6.743], [10.487, 3.394, 6.685], [1.529, 5.434, 10.623], [5.704, 6.298, 13.893], [3.892, 6.374, 10.911], [4.842, 6.031, 24.618], [1.049, 5.916, 21.014], [6.887, 3.939, 15.774], [6.281, 9.534, 23.091], [1.99, 7.602, 20.307], [6.565, 6.278, 20.864], [3.793, 8.748, 20.257], [9.066, 2.117, 17.848], [3.44, 0.145, 20.704], [1.738, 7.69, 18.403], [6.607, 2.657, 20.748], [4.802, 1.415, 17.351], [2.4, 6.033, 24.566], [1.03, 2.534, 23.086], [10.093, 9.533, 24.617], [5.166, 0.784, 22.8], [4.974, 6.875, 17.851], [7.321, 0.73, 20.401], [6.432, 3.89, 17.709], [10.415, 7.784, 22.803], [8.177, 9.204, 13.8], [5.167, 7.782, 22.804], [8.997, 8.277, 12.171], [10.416, 4.284, 22.802], [6.398, 0.953, 16.232], [2.4, 2.534, 24.559], [0.227, 2.927, 16.901], [8.946, 4.282, 24.195], [6.284, 2.533, 23.096], [5.437, 2.607, 18.93], [10.093, 6.033, 24.617], [5.204, 7.31, 19.728], [1.251, 9.537, 20.969], [5.166, 4.282, 22.803], [2.442, 0.781, 22.604], [9.112, 2.045, 19.959], [1.031, 6.034, 23.091], [2.4, 9.537, 24.564], [3.694, 4.281, 24.192], [7.651, 2.536, 24.573], [7.694, 4.279, 22.61], [5.787, 2.422, 14.966], [2.304, 4.332, 20.41], [8.139, 8.123, 20.528], [7.694, 0.789, 22.611], [2.221, 0.772, 19.352], [7.693, 7.783, 22.61], [4.841, 9.532, 24.615], [3.694, 0.782, 24.189], [3.74, 3.391, 19.418], [6.28, 6.032, 23.093], [9.81, 1.962, 12.377], [3.695, 7.782, 24.193], [7.651, 9.537, 24.564], [6.485, 9.476, 21.053], [2.444, 4.285, 22.605], [9.046, 9.959, 20.379], [8.945, 7.783, 24.193], [10.094, 2.532, 24.614], [10.415, 0.783, 22.799], [6.996, 8.121, 18.895], [3.493, 6.121, 20.196], [4.842, 2.531, 24.618], [1.11, 2.596, 20.958], [2.209, 10.128, 15.839], [0.258, 0.752, 20.164], [7.651, 6.034, 24.566], [1.32, 4.526, 18.652], [5.094, 0.837, 19.978], [2.443, 7.783, 22.609], [1.031, 9.533, 23.09], [8.946, 0.783, 24.194], [9.23, 8.016, 15.218], [9.159, 4.235, 18.161], [7.027, 0.121, 12.898], [8.333, 5.171, 15.345], [6.996, 9.65, 15.628], [3.42, 2.917, 13.75], [0.402, 5.61, 16.469], [3.116, 3.74, 15.914], [0.503, 8.885, 16.764], [7.203, 7.272, 16.594], [3.108, 5.962, 16.596], [8.753, 4.646, 20.484], [8.045, 2.151, 16.115], [2.335, 1.702, 16.974], [10.374, 6.176, 14.15], [5.641, 5.59, 15.414], [4.388, 0.482, 13.336], [10.391, 0.606, 18.15], [9.338, 6.82, 19.815], [2.88, 8.984, 13.709]]}, "structure_after_r2SCAN": {"cell_angstrom": [10.5, 10.5, 30.0], "elements": "Si O O O O O O O O O Si O Si O O Si Si Si O O O O Si O O O O O Si O O Si O O O Si Si O O O O O O O O Si O Si O O Si Si Si O Si Si Si Si O O Si O O Si O O O Si O O Si O O O Hf Hf Hf O O Hf Hf O O O O Hf O O O Hf O O Hf O O O Hf O O Hf Hf Hf O Hf O O O O Hf O Hf O O O Hf Hf O O O O Hf O Hf O Hf O O O O Hf O O O O O O O Hf O O O O Hf Hf O O O O O Ac O O Ac Ac Ac Ac O Ac Ac O O O O Ac", "tags": "10111111100010110000100100100100111111000100100010111111100011001100011121121111111122221112121212122121122122222111212221212212122211211121122211111111111111111111", "positions_angstrom": [[6.339, 3.851, 11.677], [1.604, 3.578, 8.792], [8.795, 1.676, 9.905], [7.525, 1.159, 18.187], [1.759, 7.588, 15.012], [8.355, 9.627, 9.91], [7.907, 3.556, 11.714], [5.858, 4.581, 10.316], [5.311, 10.23, 10.954], [5.848, 6.997, 9.155], [1.526, 3.075, 7.259], [8.261, 9.441, 5.528], [9.13, 2.692, 11.098], [1.726, 1.472, 7.194], [2.438, 5.067, 12.902], [2.494, 6.144, 11.696], [8.939, 3.014, 6.174], [4.393, 4.19, 7.201], [9.164, 0.213, 7.651], [5.529, 4.785, 6.143], [3.37, 1.199, 10.255], [5.599, 0.946, 6.356], [9.341, 0.075, 6.033], [1.264, 2.121, 14.316], [7.541, 5.536, 7.712], [2.897, 3.779, 6.595], [5.644, 2.37, 11.833], [0.413, 10.182, 5.771], [8.28, 0.438, 8.971], [4.366, 6.995, 13.894], [4.138, 5.215, 8.434], [7.196, 8.347, 6.16], [1.776, 2.879, 11.216], [1.798, 7.476, 12.204], [0.881, 0.49, 9.952], [0.371, 1.194, 13.382], [1.318, 9.439, 9.6], [5.918, 4.892, 12.884], [1.435, 9.415, 8.011], [3.192, 10.084, 6.123], [8.231, 4.339, 5.471], [9.998, 10.47, 13.986], [5.116, 2.912, 7.897], [6.744, 0.899, 8.686], [8.44, 6.985, 9.876], [7.1, 5.345, 6.153], [7.702, 2.66, 7.198], [7.386, 6.855, 8.656], [2.842, 9.221, 10.215], [7.171, 6.848, 5.472], [1.102, 4.015, 10.234], [4.911, 5.784, 9.736], [1.898, 1.287, 10.924], [10.024, 3.876, 10.441], [4.09, 10.272, 9.904], [0.419, 4.533, 17.346], [9.135, 8.334, 10.517], [1.708, 10.411, 6.755], [7.702, 8.119, 7.689], [9.097, 1.572, 5.382], [5.714, 0.715, 12.257], [6.979, 7.42, 13.755], [4.488, 10.1, 8.352], [6.295, 1.896, 7.495], [0.193, 8.401, 10.04], [1.623, 0.565, 12.369], [5.653, 8.899, 6.178], [4.717, 10.113, 6.743], [10.487, 3.394, 6.685], [1.546, 5.506, 10.511], [5.809, 6.31, 13.832], [3.95, 6.306, 10.916], [5.203, 6.153, 24.455], [1.32, 6.029, 20.866], [7.151, 3.934, 15.567], [6.642, 9.656, 22.929], [2.268, 7.712, 20.1], [6.897, 6.44, 20.717], [4.078, 8.85, 20.016], [9.325, 2.228, 17.672], [3.753, 0.233, 20.525], [2.023, 7.78, 18.223], [6.9, 2.734, 20.638], [5.067, 1.507, 17.248], [2.762, 6.155, 24.404], [1.392, 2.655, 22.924], [10.454, 9.654, 24.455], [5.527, 0.906, 22.638], [5.224, 6.899, 17.717], [7.625, 0.837, 20.234], [6.764, 3.886, 17.52], [10.776, 7.905, 22.641], [8.285, 9.25, 13.735], [5.528, 7.904, 22.642], [9.081, 8.279, 12.12], [10.778, 4.406, 22.639], [6.626, 1.008, 16.108], [2.762, 2.655, 24.397], [0.484, 3.027, 16.748], [9.308, 4.403, 24.032], [6.645, 2.654, 22.934], [5.738, 2.698, 18.78], [10.454, 6.154, 24.455], [5.466, 7.382, 19.554], [1.568, 9.636, 20.811], [5.528, 4.403, 22.641], [2.803, 0.902, 22.442], [9.41, 2.149, 19.796], [1.393, 6.155, 22.929], [2.762, 9.658, 24.402], [4.056, 4.402, 24.03], [8.013, 2.657, 24.411], [8.056, 4.4, 22.448], [6.036, 2.426, 14.8], [2.614, 4.445, 20.23], [8.39, 8.204, 20.328], [8.055, 0.91, 22.448], [2.513, 0.926, 19.247], [8.055, 7.904, 22.447], [5.203, 9.654, 24.453], [4.056, 0.903, 24.027], [4.068, 3.518, 19.303], [6.642, 6.153, 22.931], [9.896, 1.996, 12.328], [4.057, 7.903, 24.031], [8.012, 9.658, 24.402], [6.796, 9.596, 20.913], [2.806, 4.406, 22.443], [9.343, 10.046, 20.226], [9.307, 7.904, 24.031], [10.456, 2.653, 24.452], [10.776, 0.904, 22.637], [7.214, 8.26, 18.731], [3.761, 6.228, 20.073], [5.203, 2.652, 24.456], [1.378, 2.746, 20.82], [2.413, 10.184, 15.701], [0.535, 0.848, 19.988], [8.013, 6.156, 24.404], [1.53, 4.594, 18.552], [5.395, 0.923, 19.824], [2.805, 7.904, 22.447], [1.392, 9.655, 22.927], [9.308, 0.904, 24.032], [9.323, 8.065, 15.087], [9.412, 4.336, 18.0], [7.135, 0.172, 12.776], [8.584, 5.138, 15.089], [7.123, 9.689, 15.5], [3.517, 3.028, 13.601], [0.655, 5.725, 16.341], [3.333, 3.816, 15.773], [0.642, 8.942, 16.588], [7.436, 7.258, 16.489], [3.321, 6.112, 16.314], [9.321, 4.744, 20.358], [8.318, 2.144, 15.941], [2.579, 1.75, 16.83], [10.551, 6.215, 13.954], [5.89, 5.578, 15.325], [4.496, 0.6, 13.294], [10.664, 0.707, 17.994], [9.642, 6.981, 19.571], [3.037, 9.067, 13.587]]}, "run_times": ["melt and quench of 2 cells with the learned potential PET-MAD, 64 runs (164 atoms): 2,915 to 5,634 s each on 4 vCPUs (AMD EPYC, Intel Xeon).", "r²SCAN relaxation, 128 runs (164 atoms): 361 to 2,056 s each on 16 vCPUs (AMD EPYC, Intel Xeon).", "HSE06 single point, 4 runs (164 atoms): 862 to 1,192 s each on 16 vCPUs (AMD EPYC)."]}